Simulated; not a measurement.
{"formula": "Sc3Pd5", "space_group": "Cmmm", "property": "orbital make-up of the electronic states", "method": {"name": "r²SCAN, with Löwdin's projections of the states", "program": "our DFT code", "known_error": "In our tests on 61 crystals, our DFT code and VASP agreed within 0.05 eV on a centre and 1 point on a share nine times in ten, but another choice of orbitals often changes a share by 10 to 60% of itself, and typically moves a centre by 0.1 eV, or by 0.3 for an early metal's d and 0.7 for a metal's p."}, "notes": ["Our DFT code projects the states on free atoms' orbitals, made orthogonal by Löwdin's method, and our own script averages over energy, so counts and shares are approximate.", "A shell's centre is the mean energy of the middle 80% of its filled states, over all its element's atoms, and its marks are the means around their 10% and 90% points. Its count includes its share of the bonds, so a formally empty shell has one too.", "Energies are from the Fermi level, and states are counted down to −12 eV, or −17 for Sc 3d. A shell may have gaps between its marks, so its centre is a mean and needn't be a level. Weight in a distant band can pull a mark far out, and the centre too.", "Densities of states are of both spins, and are converged to about 5%, except beside narrow peaks and in dips. Those at the Fermi level are averaged over about 0.1 eV, so beside a steep edge they take in its tail.", "The rest of the states lies in shells that aren't named, such as most elements' outer s, or in no orbital, as between the atoms. Most metals' empty p shells aren't projected on, so their neighbours' counts and shares take in part of that weight.", "The d shell of Sc is wide enough to take in part of the neighbours' states, so its weight in the filled states and at the Fermi level can be too high."], "caution": "The crystal's structure or ground state is in some doubt; see the notes after the results.", "structure": {"cell": {"a": 7.218, "b": 8.481, "c": 4.382}, "sites": [["Sc", "2a", 0, 0, 0], ["Sc", "4j", 0, 0.2922, 0.5], ["Pd", "2b", 0.5, 0, 0], ["Pd", "4e", 0.25, 0.25, 0], ["Pd", "4h", 0.2115, 0, 0.5]], "relaxed_in": "r²SCAN", "starting_structure": "a calculated one from the Open Quantum Materials Database"}, "values": {"filled_shells": {"Sc 3d": {"electrons_per_atom": 1.7, "centre_eV": -2.92, "lower_mark_eV": -5.0, "upper_mark_eV": -0.4}, "Pd 4d": {"electrons_per_atom": 9.3, "centre_eV": -3.66, "lower_mark_eV": -4.9, "upper_mark_eV": -2.2}}, "states_at_the_fermi_level_per_eV_per_atom": 0.5, "mean_states_per_eV_per_atom_in_ranges_from_the_fermi_level": {"−1.5 to 0 eV": 0.33, "−0.3 to 0 eV": 0.39, "0 to 0.3 eV": 0.75, "0 to 1.5 eV": 0.9}, "shares_at_the_fermi_level_percent": {"Sc 3d": 47, "Pd 4d": 21, "the rest": 32}, "states_at_the_fermi_level_per_eV_per_atom_of_its_element": {"Sc 3d": 0.63, "Pd 4d": 0.17}}, "ground_state": {"method": "r²SCAN", "program": "our DFT code", "energy_above_hull_meV_per_atom": 22, "magnetic_order": "none"}, "notes_on_the_results": {"notes": ["Within 1.5 eV of the Fermi level the density of states, per eV and atom and averaged over about 0.1 eV, is highest (1.26) at +1.10 eV. Within 1.5 eV of the Fermi level it is lowest (0.24) at −0.70 eV.", "The remaining notes are on the crystal's structure and ground state.", "The crystal lies 22 meV per atom above another structure of this formula, one from OQMD in space group Cmcm."]}, "run_times": {"this_property": ["Our DFT code, r²SCAN single point with density of states (8 atoms, 392 k-points, 2,160-point k-mesh for the density of states): 24 s on 16 vCPUs (AMD EPYC)."]}}